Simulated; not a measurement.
{"formula": "CaNiCuSi", "space_group": "R3m", "property": "relaxed structure and formation energy", "method": {"name": "r²SCAN", "program": "dft", "known_error": "On alloys and other crystals with few anions or none in our tests, it missed measured formation enthalpies by 0.05 eV per atom and volumes by 1.5% on average. Its competing phases and elements may have used any of our builds. Put on one zero, their energies agreed within 0.13 meV per atom in nine of ten, but about one magnetic run in fifty ended in another state."}, "notes": ["A learned potential took the relaxation's first steps, and DFT finished it. No distortion of lower symmetry was looked for, except any that an order of spins or orbitals brings, so the crystal may be unstable against one.", "The hull is built from a list of measured and predicted phases of these elements, in the same method. Most of those were relaxed by a learned potential and then loosely by DFT, which in a few left the potential's cell as it was.", "In our tests the cohesive energies of 22 transition metals missed by 0.4 eV per atom on average, and a compound carries its elements' errors in proportion.", "The states at the Fermi level are averaged over about 0.1 eV.", "The formation energy is relative to fcc Ca, ferromagnetic fcc Ni, fcc Cu and diamond Si.", "Our list of phases has no other structure of this formula, so none was compared."], "structure": {"cell": {"a": 4.015, "c": 14.891}, "sites": [["Ca", "3a", 0, 0, 0], ["Ni", "3a", 0, 0, 0.1906], ["Cu", "3a", 0, 0, 0.8078], ["Si", "3a", 0, 0, 0.5123]], "relaxed_in": "r²SCAN", "before_relaxation": {"source": "a calculated one from the Alexandria database", "space_group": "R3m", "cell": {"a": 4.048, "c": 14.958}, "sites": [["Ca", "3a", 0, 0, 0], ["Ni", "3a", 0, 0, 0.1921], ["Cu", "3a", 0, 0, 0.8062], ["Si", "3a", 0, 0, 0.5137]]}}, "values": {"formation_energy_eV_per_atom": -0.449, "energy_above_hull_meV_per_atom": 17, "cohesive_energy_eV_per_atom": 4.27, "band_gap_eV": 0.0, "states_at_fermi_level_per_eV_per_atom": 0.38, "unenhanced_sommerfeld_coefficient_mJ_per_K2_per_mol_of_atoms": 0.9, "density_g_per_cm3": 4.56, "volume_Å3_per_atom": 17.32, "magnetic_order": "none", "dimensions_of_bonding": 3, "is_polar": true, "nearest_neighbours_Å": {"Ni–Si": 2.32, "Cu–Si": 2.39, "Ca–Ni": 2.84}, "neighbours": {"Ca": "4 Ni (1 at 2.84 and 3 at 3.15 Å), 4 Cu (1 at 2.86 and 3 at 3.13 Å) and 6 Si (3 at 3.26 and 3 at 3.53 Å)", "Ni": "3 Si at 2.32 Å, 3 Cu at 2.43 Å and 4 Ca (1 at 2.84 and 3 at 3.15 Å)", "Cu": "3 Si at 2.39 Å, 3 Ni at 2.43 Å and 4 Ca (1 at 2.86 and 3 at 3.13 Å)", "Si": "3 Ni at 2.32 Å, 3 Cu at 2.39 Å and 6 Ca (3 at 3.26 and 3 at 3.53 Å)"}, "lowest_mixture_of_other_formulas": [{"formula": "CaNiSi", "space_group": "P2_1/c", "share_of_atoms": 0.45, "formation_energy_eV_per_atom": -0.596, "structure_is_by_analogy": true}, {"formula": "CaCu5", "space_group": "P6/mmm", "share_of_atoms": 0.3, "formation_energy_eV_per_atom": -0.115, "structure_is_from": "the Materials Project"}, {"formula": "CaNi2Si2", "space_group": "I4/mmm", "share_of_atoms": 0.25, "formation_energy_eV_per_atom": -0.653, "structure_is_from": "the Materials Project"}], "energy_above_that_mixture_meV_per_atom": 17}, "notes_on_the_results": {"notes": ["No lower state came from starting with parallel or opposed spins."]}, "run_times": {"relaxation_and_ground_state": ["The learned potential PET-OMat, first guess at the structure, which DFT may not use (4 atoms): 10 s on 4 vCPUs (AMD EPYC).", "r²SCAN single point, 8 runs: from 6 s (4 atoms, 675 k-points, light settings) to 26 s (8 atoms, 392 k-points, spin-polarised, light settings) on 4 vCPUs (AMD EPYC), summing to 88 s.", "r²SCAN single point, 2 runs (8 atoms, spin-polarised, light settings): 16 s (392 k-points) and 17 s (350 k-points) on 16 vCPUs (AMD EPYC).", "r²SCAN relaxation (4 atoms, 675 k-points, 6 steps): 13 s on 4 vCPUs (AMD EPYC).", "r²SCAN relaxation (4 atoms, 4,000 k-points, 6 steps): 24 s on 16 vCPUs (AMD EPYC).", "r²SCAN single point with band energies (4 atoms, 700 k-points, bands at 366 k-points): 17 s on 4 vCPUs (AMD EPYC).", "Together these used 24 vCPU-minutes."]}}